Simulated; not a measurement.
{"formula": "K3TlPu2S6", "space_group": "C2/m", "property": "orbital make-up of the electronic states", "method": {"name": "r²SCAN+rVV10, with Löwdin's projections of the states", "program": "our DFT code", "known_error": "In our tests on 61 crystals, our DFT code and VASP agreed within 0.05 eV on a centre and 1 point on a share nine times in ten, but another choice of orbitals often changes a share by 10 to 60% of itself, and typically moves a centre by 0.1 eV, or by 0.3 for an early metal's d and 0.7 for a metal's p."}, "notes": ["Our DFT code projects the states on free atoms' orbitals, made orthogonal by Löwdin's method, and our own script averages over energy, so counts and shares are approximate.", "A shell's centre is the mean energy of the middle 80% of its filled states, over all its element's atoms, and its marks are the means around their 10% and 90% points. Its count includes its share of the bonds, so a formally empty shell has one too.", "Energies are from the valence-band top, and states are counted down to −12 eV, or −17 for K 3p, Tl 6s, Tl 6p, Pu 6d and S 3p. A shell may have gaps between its marks, so its centre is a mean and needn't be a level. Weight in a distant band can pull a mark far out, and the centre too.", "In reality the 5f states of Pu are much changed by spin–orbit coupling and by correlation, which are left out, so their figures are only a rough guide.", "The shares of the highest filled and the lowest empty state are means over any states that are degenerate with them. Those within 0.3 eV can differ, since a flatter band nearby can outweigh that state.", "The rest of the states lies in shells that aren't named, such as most elements' outer s, or in no orbital, as between the atoms. Most metals' empty p shells aren't projected on, so their neighbours' counts and shares take in part of that weight.", "The d shell of Pu is wide enough to take in part of the neighbours' states, so its weight in the filled states can be too high.", "These states are calculated without spin–orbit coupling, which would split Tl 6p.", "The remaining notes are on the crystal's structure and ground state.", "A partly filled 5f shell has several states in r²SCAN, and a calculation can end in one that is up to 0.1 eV per atom above the lowest, with another gap and another ranking of the magnetic orders.", "r²SCAN puts the filled 5f levels of plutonium too high and the empty ones too low, so the real gap may be much wider than r²SCAN's.", "r²SCAN+rVV10 can choose the wrong magnetic order, or give one to a crystal that really has none."], "caution": "The crystal's structure or ground state is in some doubt; see the notes after the results.", "structure": {"cell": {"a": 7.243, "b": 12.593, "c": 7.558, "beta": 108.97}, "sites": [["K", "2a", 0, 0, 0], ["K", "4g", 0, 0.3493, 0], ["Tl", "2d", 0, 0.5, 0.5], ["Pu", "4h", 0, 0.1685, 0.5], ["S", "4i", 0.1943, 0, 0.7026], ["S", "8j", 0.2409, 0.1881, 0.2902]], "relaxed_in": "r²SCAN+rVV10", "starting_structure": "a calculated one from the Alexandria database"}, "values": {"filled_shells": {"K 3p": {"electrons_per_atom": 6.0, "centre_eV": -13.51, "lower_mark_eV": -13.7, "upper_mark_eV": -13.2}, "Tl 6s": {"electrons_per_atom": 1.9, "centre_eV": -3.51, "lower_mark_eV": -5.3, "upper_mark_eV": -0.2}, "Tl 6p": {"electrons_per_atom": 1.0, "centre_eV": null, "lower_mark_eV": null, "upper_mark_eV": -1.5}, "Pu 6d": {"electrons_per_atom": 2.4, "centre_eV": null, "lower_mark_eV": null, "upper_mark_eV": -1.6}, "Pu 5f": {"electrons_per_atom": 5.0, "centre_eV": -1.61, "lower_mark_eV": -2.5, "upper_mark_eV": -0.7}, "S 3p": {"electrons_per_atom": 4.7, "centre_eV": -2.12, "lower_mark_eV": -3.3, "upper_mark_eV": -1.0}}, "shares_within_0.3_eV_of_the_valence_band_top_percent": {"S 3p": 47, "Tl 6s": 26, "Pu 5f": 16, "Pu 6d": 7, "the rest": 4}, "shares_within_0.3_eV_of_the_conduction_band_bottom_percent": {"Pu 5f": 86, "S 3p": 10, "Pu 6d": 2, "Tl 6p": 1, "the rest": 2}, "shares_of_the_highest_filled_state_percent": {"S 3p": 46, "Tl 6s": 22, "Pu 5f": 21, "Pu 6d": 6, "the rest": 4}, "shares_of_the_lowest_empty_state_percent": {"Pu 5f": 97, "S 3p": 2, "the rest": 1}, "other_spins_edge_below_the_valence_band_top_eV": 0.11, "other_spins_edge_above_the_conduction_band_bottom_eV": 1.34, "top_and_bottom_have_opposite_spins": false}, "ground_state": {"method": "r²SCAN+rVV10", "program": "our DFT code", "energy_above_hull_meV_per_atom": 14, "magnetic_order": "ferromagnetic", "kind_of_order_is_decided_in_this_method": false}, "notes_on_the_results": {"notes": ["Part of Tl 6p lies far down, among the s bands, which pull its lower mark down to −11.9 eV, and can pull its centre too, which comes out at −3.92 eV, so neither is given as a value.", "Part of Pu 6d lies far down, among the s bands, which pull its lower mark down to −12.0 eV, and can pull its centre too, which comes out at −4.58 eV, so neither is given as a value.", "The highest energy at which K 3p holds most of the states is −13.35 eV, and the next band begins 0.70 eV above that.", "The remaining notes are on the crystal's structure and ground state.", "The ground state's moments on plutonium are the spins alone, without the orbital moments that spin–orbit coupling brings. The real moments on plutonium, and their order, may be quite different, or they may vanish.", "The magnetic order is undecided, since the lowest states are too close to rank with confidence."]}, "run_times": {"this_property": ["Our DFT code, r²SCAN+rVV10 single point with density of states (12 atoms, 100 k-points, 648-point k-mesh for the density of states, spin-polarised): 1.8 min on 16 vCPUs (Intel Xeon)."]}}